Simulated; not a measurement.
{"formula": "YPt2Zn2", "space_group": "I4/mmm", "property": "orbital make-up of the electronic states", "method": {"name": "r²SCAN, with Löwdin's projections of the states", "program": "our DFT code", "known_error": "In our tests on 61 crystals, our DFT code and VASP agreed within 0.05 eV on a centre and 1 point on a share nine times in ten, but another choice of orbitals often changes a share by 10 to 60% of itself, and typically moves a centre by 0.1 eV, or by 0.3 for an early metal's d and 0.7 for a metal's p."}, "notes": ["Our DFT code projects the states on free atoms' orbitals, made orthogonal by Löwdin's method, and our own script averages over energy, so counts and shares are approximate.", "A shell's centre is the mean energy of the middle 80% of its filled states, over all its element's atoms, and its marks are the means around their 10% and 90% points. Its count includes its share of the bonds, so a formally empty shell has one too.", "In our tests against measurement (in arXiv:1505.05245 and arXiv:2007.11150), r²SCAN put the d states of Zn and Cd 1.6 to 3.2 eV too high.", "Energies are from the Fermi level, and states are counted down to −12 eV, or −17 for Y 4d and Zn 3d. A shell may have gaps between its marks, so its centre is a mean and needn't be a level. Weight in a distant band can pull a mark far out, and the centre too.", "Densities of states are of both spins, and are converged to about 5%, except beside narrow peaks and in dips. Those at the Fermi level are averaged over about 0.1 eV, so beside a steep edge they take in its tail.", "The d shell of Y is wide enough to take in part of the neighbours' states, so its weight in the filled states and at the Fermi level can be too high.", "These states are calculated without spin–orbit coupling, which would split Pt 5d."], "caution": "Some of these results are doubtful; see the notes after them.", "structure": {"cell": {"a": 3.811, "c": 12.43}, "sites": [["Y", "2a", 0, 0, 0], ["Pt", "4e", 0, 0, 0.3911], ["Zn", "4d", 0, 0.5, 0.25]], "relaxed_in": "r²SCAN", "starting_structure": "a calculated one from the Open Quantum Materials Database"}, "values": {"filled_shells": {"Y 4d": {"electrons_per_atom": 2.0, "centre_eV": -3.09, "lower_mark_eV": -5.7, "upper_mark_eV": -0.4}, "Pt 5d": {"electrons_per_atom": 9.2, "centre_eV": -3.41, "lower_mark_eV": -5.1, "upper_mark_eV": -2.1}, "Zn 3d": {"electrons_per_atom": 10.0, "centre_eV": -7.38, "lower_mark_eV": -7.8, "upper_mark_eV": -6.6}}, "states_at_the_fermi_level_per_eV_per_atom": 0.4, "mean_states_per_eV_per_atom_in_ranges_from_the_fermi_level": {"−1.5 to 0 eV": 0.34, "−0.3 to 0 eV": 0.38, "0 to 0.3 eV": 0.42, "0 to 1.5 eV": 0.43}, "shares_at_the_fermi_level_percent": {"Y 4d": 29, "Pt 5d": 17, "Zn 3d": 1, "the rest": 53}, "states_at_the_fermi_level_per_eV_per_atom_of_its_element": {"Y 4d": 0.58, "Pt 5d": 0.17, "Zn 3d": 0.008}}, "ground_state": {"method": "r²SCAN", "program": "our DFT code", "energy_above_hull_meV_per_atom": 18, "magnetic_order": "none"}, "notes_on_the_results": {"notes": ["Within 1.5 eV of the Fermi level the density of states, per eV and atom and averaged over about 0.1 eV, is highest (0.48) at +0.85 eV. Within 1.5 eV of the Fermi level it is lowest (0.26) at the lower end of that range.", "The rest of the states lies in shells that aren't named, such as most elements' outer s, or in no orbital, as between the atoms. At the Fermi level it is so large that the named shells are a poor description. Most metals' empty p shells aren't projected on, so their neighbours' counts and shares take in part of that weight."]}, "run_times": {"this_property": ["Our DFT code, r²SCAN single point with density of states (5 atoms, 10×10×10 k-mesh, 18×18×18 k-mesh for the density of states): 12 s on 16 vCPUs (AMD EPYC)."]}}